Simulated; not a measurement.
{"formula": "La2ScAlO6", "space_group": "P2_1/c", "property": "point defect", "of": {"defect": "Cr on Sc's site"}, "method": {"name": "r²SCAN supercell at one k-point, searched from several starting structures in PBEsol, corrected for its size, and set against HSE06's band edges", "program": "VASP 6.6.1, with our DFT code for the band edges and the permittivity, and pydefect 0.10.1 for the correction", "known_error": "Twenty-nine levels of Ti to Cu, nearly all in tetrahedral semiconductors, were 0.2 eV from measured ones on average, but both in gaps of over 3.5 eV were 0.8 too high; formation energies were 0.5 eV off for Schottky and Frenkel pairs, nearly all in halides, and a like calculation of neutral oxygen vacancies was 0.8 eV off."}, "notes": ["Charges from +3 to −3 were calculated, in a supercell of 80 atoms whose images lie 11.1 Å apart. There, at one mean-value k-point, away from Γ, VASP relaxed 41 defect structures with PBEsol, and then, with r²SCAN, the best at each charge that the defect held. A relaxation stops, often at its first step in the second functional, once it is predicted to gain under 4 meV more in the first or 8 meV in the second, and that gain is counted. One that runs out of steps may have up to 50 meV left. The size correction (after Kumagai and Oba) uses a static permittivity of 26 to 30 by axis.", "Only the nearest neighbours are listed, so longer bonds may be left out.", "The remaining notes are on the crystal's structure and ground state.", "The gap in r²SCAN is typically 20 to 30% too narrow, by our tests."], "caution": "Some of these results are doubtful; see the notes after them.", "structure": {"cell": {"a": 5.555, "b": 5.548, "c": 9.593, "beta": 125.12}, "sites": [["La", "4e", 0.257, 0.0227, 0.7509], ["Sc", "2a", 0, 0, 0], ["Al", "2d", 0.5, 0, 0.5], ["O", "4e", 0.1869, 0.0118, 0.2605], ["O", "4e", 0.2743, 0.7136, 0.0391], ["O", "4e", 0.3273, 0.2322, 0.0394]], "relaxed_in": "r²SCAN", "starting_structure": "a calculated one from the Alexandria database"}, "values": {"stable_charges": null, "transition_levels": null, "formation_energy_with_fermi_level_at_valence_band_top_eV": null, "formation_energy_with_fermi_level_in_mid_gap_eV": null}, "ground_state": {"method": "r²SCAN", "program": "our DFT code", "energy_above_hull_meV_per_atom": 17, "magnetic_order": "none"}, "notes_on_the_results": {"notes": ["The band edges are HSE06's, by our DFT code, 5.9 eV apart. Aligned by the mean electrostatic potential, HSE06's valence-band top lies 0.74 eV below r²SCAN's, and its conduction-band bottom 0.29 eV above r²SCAN's, whose gap is 4.88 eV with the supercell's settings. Unless it is said below, a deep level stays put while those edges move, so its depth changes by that edge's shift.", "The defect's levels aren't settled, since at a charge of +1 and −2 a run didn't finish or didn't settle.", "The study goes on without counting those runs of the defect, so none of the numbers below is settled. As the Fermi level rises through the gap, the defect's charge goes from +3 to +2, then +1, then 0, then −1. (+3/+2) lies 0.83 eV above the valence-band top and 5.08 eV below the conduction-band bottom. (+2/+1) lies 1.21 eV above the valence-band top and 4.70 eV below the conduction-band bottom. (+1/0) lies 1.79 eV above the valence-band top and 4.12 eV below the conduction-band bottom. (0/−1) lies 5.10 eV above the valence-band top and 0.81 eV below the conduction-band bottom.", "At a charge of +3, it has 6 O at 1.85 Å, where Sc had 6 O at 2.08 Å. At a charge of +2, with one unpaired electron and 81% of the atoms' spin on one Cr, it has 6 O at 1.82 to 1.93 Å, where Sc had 6 O at 2.08 Å. At a charge of +1, with two unpaired electrons and 91% of the atoms' spin on one Cr, it has 6 O at 1.92 to 1.99 Å, where Sc had 6 O at 2.08 Å. At a charge of 0, with three unpaired electrons and 95% of the atoms' spin on one Cr, it has 6 O at 2.01 Å, where Sc had 6 O at 2.08 Å. At a charge of −1, with four unpaired electrons and 93% of the atoms' spin on one Cr, it has 6 O at 2.04 to 2.22 Å, where Sc had 6 O at 2.08 Å.", "Formation energy, not settled: −0.04 eV with the Fermi level in mid-gap (−3.87 eV at the valence-band top and −0.85 eV at the conduction-band bottom), under the conditions of growth that favour the defect most, with chemical potentials, counted from the elements at 0 K, of −4.52 eV for Cr and −7.76 eV for Sc, in equilibrium with solid LaScO₃ from the Materials Project and solid LaCrO₃ from the Materials Project. Where the energy is below zero, the defect would form until it had moved the Fermi level. These energies put the crystal 17 meV per atom above its competing phases of other formulas, which is within the functional's error, so it is taken as level with them, which narrows the chemical potentials' range or fixes them.", "At a charge of +1 the defect can capture an electron from the conduction-band bottom, which frees 4.12 eV. Its luminescence isn't settled, since its levels aren't, so these numbers are only for information. The atoms then move, by 1.4 amu^½ Å in mass-weighted distance, and give 0.91 eV to phonons, so the emission peaks at 3.21 eV. Of that relaxation, 0.37 eV is the correction for the cell's size, mostly for the ions' polarisation beyond it. The motion and its forces are only those within the cell. By the forces that set off that motion, the phonons' mean energy is 75 meV, and so the Huang–Rhys factor is 12. That makes the band 0.61 eV wide at half its height in the cold, and 0.65 eV at 300 K. The two states' parabolas cross 2.8 eV up, which is the classical barrier to capture without light. Any error in HSE06's gap passes into these energies.", "At a charge of +1, −1 and −2 at least one starting structure didn't settle, or rearranged the whole cell, and is left out. Where Cr has a partly filled d or f shell, its levels are less sure, since r²SCAN misplaces such a shell. At a charge of −3 a state with two unpaired electrons lay lowest in PBEsol, but had some of its charge in a band. So the one that was kept, with no unpaired electrons, may be an excited state, and that charge more stable than it seems. Much of the conduction-band bottom lies on La, whose 4f levels r²SCAN misplaces, so the defect's levels are less sure than usual."]}, "run_times": {"this_property": ["Our DFT code, r²SCAN single point (20 atoms, 36 k-points): 9 s on 4 vCPUs (Intel Xeon).", "Our DFT code, HSE06 single point with band energies (20 atoms, 24 k-points, bands at 4 k-points): 1.7 min on 16 vCPUs (AMD EPYC).", "Our DFT code, r²SCAN single point with band energies (20 atoms, 72 k-points, bands at 4 k-points): 17 s on 4 vCPUs (Intel Xeon).", "Our DFT code, r²SCAN DFPT Γ-point phonons, permittivity and Born charges with their ground state (20 atoms, 36 k-points, further k-points of its own for the field's response): 44 s on 16 vCPUs (AMD EPYC).", "pydefect, finite-size charge corrections, 37 runs: 2 to 4 s each on 4 vCPUs, summing to 86 s.", "Its runs, timed or not, include those on the perfect crystal, and any on an element, but not those behind its hull of competing phases."]}}